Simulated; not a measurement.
{"series": "P between the atoms in 4H-SiC, at each charge, as a scatterer of heat", "what_changes": "the charge", "about": "These values are gathered from the members' own records, and the series may have further members that aren't given here. A pair of members is compared in the methods that have both. The methods disagree on it if two put it in opposite orders, each by more than any stated margin, and it's otherwise too close to tell if one is within that margin. Signs are counted likewise. A percentage is null where the mean size is within the margin. Agreement between methods doesn't show that they're right.", "quantities": [{"quantity": "the thermal resistivity that 1e20 defects per cm³ add at 300 K, in m K/kW"}, {"quantity": "the fall in the conductivity, as a mean over directions, at 300 K with 1e20 defects per cm³, in per cent"}]}